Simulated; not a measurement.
{"formula": "YFe4P12", "space_group": "Im-3", "property": "pair of antisites", "of": {"defect": "Fe and Y on each other's sites", "charge": 0}, "method": {"name": "r²SCAN supercell, relaxed in a fixed cell", "program": "dft", "known_error": "It wasn't checked against measurement; in our tests larger cells changed it by up to 0.52 eV, and may change it by more where the two atoms aren't neighbours or leave their sites."}, "notes": ["Two nearby atoms of unlike elements, from among Fe and Y, were exchanged in a supercell of 68 atoms that repeats every 11.0 Å, and all atoms were relaxed in the fixed cell.", "The remaining notes are on the crystal's structure and ground state.", "r²SCAN puts the magnetic metals Cr, Fe and Co too low in energy beside many of their compounds, so one that has been made can seem unstable, most of all where that element is among its competing phases."], "structure": {"cell": {"a": 7.757}, "sites": [["Y", "2a", 0, 0, 0], ["Fe", "8c", 0.25, 0.25, 0.25], ["P", "24g", 0, 0.1499, 0.3521]], "relaxed_in": "r²SCAN", "starting_structure": "a calculated one from the Materials Cloud three-dimensional crystals database, as copied in the data set Massive Atomic Diversity"}, "values": {"energy_to_exchange_two_nearby_atoms_eV": 6.64}, "ground_state": {"method": "r²SCAN", "program": "dft", "energy_above_hull_meV_per_atom": 31, "magnetic_order": "none"}, "notes_on_the_results": {"notes": ["The pair is Fe–Y (3.36 Å), whose exchange takes 6.64 eV.", "The mean distance to the atoms that were nearest to each site goes from 2.23 to 2.69 Å with Y on Fe's site (6 P, which end at 2.57 to 2.81 Å) and from 2.97 to 3.11 Å with Fe on Y's site (12 P, which end at 2.40 to 3.89 Å). Those atoms are each site's nearest before the swap, and needn't be so afterwards. The distances that shorten by 0.4 Å or more, to under 3.6 Å, are 1 Fe–Fe from 3.36 to 2.43 Å, 3 Fe–P from 2.97 to 2.40 Å, 3 Fe–Y from 3.88 to 3.48 Å, 3 P–Y from 3.74 to 3.31 Å, 3 P–P from 2.95 to 2.45 Å, 3 Fe–P from 3.73 to 3.30 Å and 3 more, which may include new bonds. In all, 1 Fe, 1 Y and 3 P move by 0.6 to 0.9 Å.", "The exchanged atoms' moments: Fe +3.2 μB, against +0.0 on its own site. Each is counted in a sphere whose size follows the atom's shortest bond, so part of a change can come from that. It has a moment of 6.13 μB. The defect shifts the Fermi level of so small a cell, so the energy can lie 0.5 eV above a lone defect's.", "A learned potential (PET-OMat) gave DFT its first guess. It also pushed the atoms around this pair to look for other minima, and the lowest that it reached in that way led DFT to a higher form. Also relaxed: the same pair from a pushed guess, 0.11 eV higher."]}, "run_times": {"this_property": ["The learned potential PET-OMat, relaxations of a supercell with an antisite pair (68 atoms, 1 defect position): 43 s on 16 vCPUs (AMD EPYC).", "r²SCAN relaxation in a fixed cell, 4 runs (68 atoms, 16 k-points): from 28 s (5 steps) to 94 s (10 steps) on 16 vCPUs, summing to 3.9 min.", "r²SCAN single point, 5 runs: from 9 s (17 atoms, 864 k-points) to 12 min (68 atoms, 6×6×6 k-mesh) on 16 vCPUs (Intel Xeon), summing to 24 min.", "r²SCAN single point (17 atoms, 4×4×4 k-mesh): 6 s on 4 vCPUs (Intel Xeon).", "Together these used 7.5 vCPU-hours.", "Its runs, timed or not, include those on the perfect crystal."]}}